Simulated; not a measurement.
{"formula": "LaAg5Te4", "space_group": "Immm", "property": "relaxed structure and formation energy", "method": {"name": "r²SCAN+rVV10", "program": "dft", "known_error": "On compounds with a large volume per atom in our tests, it missed measured formation enthalpies by 0.06 eV per atom and volumes by 1.7% on average. Its competing phases and elements may have used any of our builds. Put on one zero, their energies agreed within 0.13 meV per atom in nine of ten, but about one magnetic run in fifty ended in another state."}, "notes": ["A learned potential took the relaxation's first steps, and DFT finished it. No distortion of lower symmetry was looked for, except any that an order of spins or orbitals brings, so the crystal may be unstable against one.", "The values with spin–orbit coupling rest on a further run, with no atom moved. All the others leave it out.", "The hull is built from a list of measured and predicted phases of these elements, in the same method. Most of those were relaxed by a learned potential and then loosely by DFT, which in a few left the potential's cell as it was.", "In our tests the cohesive energies of 22 transition metals missed by 0.4 eV per atom on average, and a compound carries its elements' errors in proportion.", "A label such as Ag1 counts that element's sites, in the structure's order.", "The formation energy is relative to fcc Ag, double hcp La and trigonal Te.", "Our list of phases has no other structure of this formula, so none was compared.", "Its two gaps alone don't show whether spin–orbit coupling has inverted the bands.", "r²SCAN+rVV10 puts Cu's and Ag's filled d levels too high, so such a compound's gap is typically 0.6 to 1.1 eV too narrow, and can close."], "caution": "Some of these results are doubtful; see the notes after them.", "values": {"formation_energy_eV_per_atom": -0.457, "energy_above_hull_meV_per_atom": 84, "cohesive_energy_eV_per_atom": 3.47, "band_gap_eV": 0.23, "gap_is_direct": true, "least_direct_gap_eV": 0.23, "density_g_per_cm3": 7.14, "volume_Å3_per_atom": 27.65, "magnetic_order": "none", "formation_energy_with_spin_orbit_eV_per_atom": -0.45, "band_gap_with_spin_orbit_eV": 0.13, "least_direct_gap_with_spin_orbit_eV": 0.13, "dimensions_of_bonding": 3, "is_polar": false, "nearest_neighbours_Å": {"Ag–Te": 2.79, "La–Te": 3.24}, "neighbours": {"Ag1": "4 Te at 2.96 Å [AgTe₄ square, angles 79 to 101°]", "Ag2": "4 Te (1 at 2.79, 2 at 2.85 and 1 at 2.87 Å) and 3 Ag (2 at 3.10 and 1 at 3.19 Å) [AgTe₄ tetrahedron, angles 100 to 114°]", "La": "6 Te (4 at 3.24 and 2 at 3.33 Å) [LaTe₆ octahedron]", "Te1": "4 Ag (2 at 2.79 and 2 at 2.96 Å) and 2 La at 3.24 Å", "Te2": "6 Ag (4 at 2.85 and 2 at 2.87 Å) and 1 La at 3.33 Å"}, "shortest_distances_of_other_pairs_Å": {"Ag–La": 3.87}, "lowest_mixture_of_other_formulas": [{"formula": "Ag2Te", "space_group": "P2_1/c", "share_of_atoms": 0.6, "formation_energy_eV_per_atom": -0.081, "structure_is_from": "the Materials Project"}, {"formula": "LaTe2", "space_group": "P4bm", "share_of_atoms": 0.3, "formation_energy_eV_per_atom": -1.642, "structure_is_from": "the Materials Project"}, {"formula": "Ag", "share_of_atoms": 0.1}], "energy_above_that_mixture_meV_per_atom": 84}, "structure": {"cell": {"a": 4.549, "b": 8.395, "c": 14.483}, "sites": [["Ag", "2a", 0, 0, 0], ["Ag", "8l", 0, 0.19, 0.3138], ["La", "2d", 0.5, 0, 0.5], ["Te", "4h", 0, 0.2752, 0.5], ["Te", "4j", 0.5, 0, 0.2699]], "relaxed_in": "r²SCAN+rVV10", "before_relaxation": {"source": "a calculated one from the Alexandria database", "space_group": "Immm", "cell": {"a": 4.611, "b": 8.376, "c": 14.939}, "sites": [["Ag", "2a", 0, 0, 0], ["Ag", "8l", 0, 0.1959, 0.3163], ["La", "2d", 0.5, 0, 0.5], ["Te", "4h", 0, 0.275, 0.5], ["Te", "4j", 0.5, 0, 0.2762]]}}, "notes_on_the_results": {"notes": ["With a gap as narrow as this crystal's, r²SCAN+rVV10 can put the wrong valley lowest, as it does in Ge.", "In a separate calculation of its elastic constants at 0 K, a strain lowered the structure's energy, so it came out mechanically unstable. These values are for it undistorted.", "Through its 4 Te, Ag1 shares edges with 2 Ag and 2 La, and corners with 8 Ag (Ag–Te–Ag 99°) and 4 La. Through its 4 Te, Ag2 shares edges with 3 Ag and 2 La, and corners with 12 Ag (Ag–Te–Ag 99 to 154°) and 1 La. Through its 6 Te, La shares edges with 10 Ag and 2 La, and corners with 8 Ag.", "No moments survive from a start with parallel spins.", "The band gap is direct, at Γ."]}, "run_times": {"relaxation_and_ground_state": ["The learned potential PET-MAD, first guess at the structure, which DFT may not use (10 atoms): 12 s on 4 vCPUs (Intel Xeon).", "r²SCAN+rVV10 single point, 6 runs (10 atoms): from 10 s (48 k-points, light settings) to 19 s (192 k-points) on 4 vCPUs (AMD EPYC), summing to 83 s.", "r²SCAN+rVV10 relaxation (10 atoms, 64 k-points, 7 steps): 12 s on 16 vCPUs (AMD EPYC).", "r²SCAN+rVV10 single point with band energies (10 atoms, 96 k-points, bands at 77 k-points): 14 s on 16 vCPUs (AMD EPYC).", "r²SCAN+rVV10 single point with band energies, 2 runs (10 atoms, 96 k-points, bands at 4 k-points): 14 s each on 4 vCPUs (AMD EPYC).", "r²SCAN+rVV10+SOC single point with band energies, 2 runs (10 atoms, 48 k-points): 14 s (bands at 8 k-points) and 22 s (with a search for the band edges over many further k-points) on 16 vCPUs (AMD EPYC).", "Together these used 25 vCPU-minutes."]}}